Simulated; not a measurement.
{"formula": "Sr2V2O7", "space_group": "C2/m", "property": "Seebeck coefficient against doping and temperature", "of": {"carriers": "electrons"}, "method": {"name": "Boltzmann equation at a constant relaxation time, on r²SCAN's bands with spin–orbit coupling", "program": "The DFT code and BoltzTraP2 26.3.1", "known_error": "In our only tests with gaps over 1 eV in r²SCAN, on three oxides and TiCoSb, whose gaps reach 2.2 eV, it fell short of all 14 measured coefficients, typically by a third."}, "notes": ["BoltzTraP2 interpolated the bands from 106 k-points that symmetry leaves distinct, and misses further points near the edges by about 2 meV.", "Each mass is that of one parabolic band with as many electrons and the same conductivity or Seebeck coefficient.", "The values without an axis are for grains of all orientations side by side. In so low a symmetry the axes are the conductivity's principal ones, which are found anew at each doping and temperature.", "While one sign of carrier conducts, the coefficient depends on how the relaxation time changes with energy, and not on its length. The second set of values has scattering in proportion to the density of states, which in doped crystals missed measurements by more, nearly always falling short, and sometimes had the wrong sign.", "Doping only moves the Fermi level in the static crystal's bands, which is crude at 10²¹ per cm³. Phonon drag and polarons are left out, and whether the crystal can be so doped or so heated isn't calculated.", "The remaining notes are on the crystal's structure and ground state.", "In our tests on thirteen oxides of pentavalent V, the gap in r²SCAN was from 13% narrower than the measured one to 30% wider, and more often wider."], "caution": "Some of these results are doubtful; see the notes after them.", "values": {"net_doping_per_cm3": [1e+18, 1e+19, 1e+20, 1e+21], "seebeck_coefficient_microvolt_per_K": {"300 K": [-741, -542, -346, -164], "600 K": [-816, -617, -419, -222], "900 K": [-840, -642, -443, -244]}, "seebeck_coefficient_with_scattering_by_density_of_states_microvolt_per_K": {"300 K": [-668, -470, -274, -94], "600 K": [-769, -571, -373, -181], "900 K": [-817, -619, -421, -225]}, "seebeck_coefficient_by_axis_microvolt_per_K": {"best conducting": {"300 K": [-734, -536, -339, -156], "600 K": [-815, -617, -419, -223], "900 K": [-843, -645, -447, -248]}, "second": {"300 K": [-733, -535, -338, -158], "600 K": [-805, -607, -408, -211], "900 K": [-828, -630, -431, -231]}, "third": {"300 K": [-814, -616, -417, -216], "600 K": [-845, -646, -448, -246], "900 K": [-856, -657, -459, -258]}}, "conductivity_over_relaxation_time_1e18_per_ohm_m_s": {"300 K": [0.0065, 0.065, 0.64, 5.4], "600 K": [0.0037, 0.037, 0.37, 3.4], "900 K": [0.0026, 0.026, 0.26, 2.5]}, "conductivity_over_relaxation_time_by_axis_1e18_per_ohm_m_s": {"best conducting": {"300 K": [0.011, 0.11, 1.0, 8.7], "600 K": [0.0059, 0.059, 0.58, 5.4], "900 K": [0.0042, 0.042, 0.41, 3.9]}, "second": {"300 K": [0.0072, 0.072, 0.7, 5.7], "600 K": [0.0039, 0.039, 0.38, 3.5], "900 K": [0.0026, 0.026, 0.25, 2.4]}, "third": {"300 K": [0.0017, 0.017, 0.17, 1.9], "600 K": [0.0015, 0.015, 0.15, 1.4], "900 K": [0.0011, 0.011, 0.11, 1.1]}}, "fermi_level_above_the_conduction_band_bottom_eV": {"300 K": [-0.16, -0.1, -0.04, 0.02], "600 K": [-0.4, -0.28, -0.16, -0.03], "900 K": [-0.64, -0.46, -0.28, -0.1]}, "conductivity_mass_in_electron_masses": {"300 K": [4.3, 4.3, 4.4, 5.2], "600 K": [7.5, 7.5, 7.6, 8.3], "900 K": [11, 11, 11, 11]}, "seebeck_mass_in_electron_masses": {"300 K": [6.8, 6.8, 6.8, 7.0], "600 K": [6.1, 6.1, 6.0, 5.8], "900 K": [4.9, 4.9, 4.9, 4.6]}, "highest_power_factor_over_relaxation_time_1e10_W_per_m_K2_s": {"300 K": 15, "600 K": 17, "900 K": 15}, "doping_at_that_power_factor_per_cm3": {"300 K": 9e+20, "600 K": 1e+21, "900 K": 1e+21}, "seebeck_coefficient_at_that_power_factor_microvolt_per_K": {"300 K": -169, "600 K": -222, "900 K": -244}, "gap_of_these_bands_eV": 3.7}, "structure": {"cell": {"a": 7.604, "b": 9.711, "c": 4.994, "beta": 101.29}, "sites": [["Sr", "4g", 0, 0.3012, 0], ["V", "4i", 0.2186, 0, 0.4168], ["O", "2c", 0, 0, 0.5], ["O", "4i", 0.3717, 0, 0.7096], ["O", "8j", 0.2408, 0.143, 0.2331]], "relaxed_in": "r²SCAN", "starting_structure": "a calculated one from the Alexandria database"}, "ground_state": {"method": "r²SCAN", "program": "dft", "energy_above_hull_meV_per_atom": 26, "magnetic_order": "none"}, "notes_on_the_results": {"notes": ["The bands have a gap of 3.70 eV, against a gap of 3.70 eV without spin–orbit coupling.", "Within 0.3 eV of their bottom, the conduction bands have minima at the zone-boundary point k = (0.5, 0.5, 0) (one valley), at the zone-boundary point k = (0, 1, 0.5) (one valley, 0.03 eV higher) and at a point near k = (0.37, 0, −0.06) (2 valleys, 0.05 eV higher). Here k is in the reciprocal axes of the conventional cell. Valleys with a barrier of under 15 meV between them count as one.", "The highest power factor is sought among the dopings of 10¹⁷ to 10²¹ per cm³ that give the coefficient the carriers' own sign, and leave the Fermi level within 0.5 eV of the gap. At 600 and 900 K it is still rising at one of those limits.", "The remaining notes are on the crystal's structure and ground state.", "The crystal lies 26 meV per atom above another structure of this formula, in space group P4_1."]}, "run_times": {"this_property": ["r²SCAN+SOC single point with band energies, 2 runs (11 atoms, 48 k-points): 13 s (bands at 74 k-points) and 14 s (bands at 72 k-points) on 16 vCPUs (AMD EPYC).", "BoltzTraP2, band interpolation and Boltzmann transport (11 atoms, 12 bands, 106 irreducible k-points): 5 s on 4 vCPUs (AMD EPYC).", "BoltzTraP2, band interpolation and search for valleys (11 atoms, 12 bands, 106 irreducible k-points): 3 s on 4 vCPUs (AMD EPYC).", "Together these used 7.7 vCPU-minutes."]}}